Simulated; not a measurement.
{"formula": "ZnIn2SnF6", "space_group": "R-3", "property": "infrared spectrum", "method": {"name": "r²SCAN, from the harmonic vibrations at Γ and the Born charges", "program": "dft", "known_error": "In our tests of r²SCAN on 200 measured infrared and Raman lines of 41 crystals, half of the frequencies were within 1.6% and nine in ten within 7%, soft ones worst, but no intensity was compared with a measurement."}, "notes": ["By symmetry, the optical modes are 4Ag + 4Eg, seen in Raman spectra alone; and 5Au + 5Eu, seen in infrared spectra alone.", "Only a few kinds of bond are examined in naming a mode's motion, so it may also stretch others.", "The lines are at their harmonic, transverse frequencies, and a negative one is imaginary. Stability away from Γ wasn't calculated. Intensities are areas, averaged over directions and for a mole of the formula as it's written. A relative one has the largest as 100, and is null where symmetry forbids the line. Brackets give the direction of the field that is absorbed. Only the main shares of the kinetic energy are given.", "The values leave out spin–orbit coupling.", "The remaining notes are on the crystal's structure and ground state.", "The gap of a halide in r²SCAN is typically 25 to 35% too narrow, by our tests."], "caution": "Some of these results are doubtful; see the notes after them.", "structure": {"cell": {"a": 6.589, "c": 12.777}, "sites": [["Zn", "3a", 0, 0, 0], ["In", "6c", 0, 0, 0.2426], ["Sn", "3b", 0, 0, 0.5], ["F", "18f", 0.0506, 0.2561, 0.1046]], "relaxed_in": "r²SCAN", "starting_structure": "a calculated one from the Alexandria database"}, "values": {"infrared_active_lines": 10, "strongest_line_cm-1": null, "its_intensity_km_per_mol": null, "total_intensity_km_per_mol": 4163, "highest_polar_longitudinal_frequency_cm-1": 367, "lines": [{"frequency_cm-1": -26, "symmetry": "Eu (⊥ c)", "relative_intensity": 100, "raman_active": false, "kinetic_energy": "F 50%, Sn 19%, Zn 15%", "motion": "shifts ZnF₆ groups"}, {"frequency_cm-1": 63, "symmetry": "Eg", "relative_intensity": null, "raman_active": true, "kinetic_energy": "In 92%"}, {"frequency_cm-1": 64, "symmetry": "Au (∥ c)", "relative_intensity": 42, "raman_active": false, "kinetic_energy": "Sn 67%, F 25%"}, {"frequency_cm-1": 78, "symmetry": "Eu (⊥ c)", "relative_intensity": 12, "raman_active": false, "kinetic_energy": "Sn 51%, In 38%"}, {"frequency_cm-1": 124, "symmetry": "Ag", "relative_intensity": null, "raman_active": true, "kinetic_energy": "F 71%, In 29%", "motion": "turns ZnF₆ groups"}, {"frequency_cm-1": 139, "symmetry": "Ag", "relative_intensity": null, "raman_active": true, "kinetic_energy": "In 65%, F 35%"}, {"frequency_cm-1": 139, "symmetry": "Au (∥ c)", "relative_intensity": 4, "raman_active": false, "kinetic_energy": "F 93%", "motion": "bends ZnF₆ groups"}, {"frequency_cm-1": 175, "symmetry": "Eg", "relative_intensity": null, "raman_active": true, "kinetic_energy": "F 96%", "motion": "turns ZnF₆ groups"}, {"frequency_cm-1": 180, "symmetry": "Eu (⊥ c)", "relative_intensity": 15, "raman_active": false, "kinetic_energy": "F 59%, Zn 38%", "motion": "bends ZnF₆ groups"}, {"frequency_cm-1": 191, "symmetry": "Au (∥ c)", "relative_intensity": 68, "raman_active": false, "kinetic_energy": "In 47%, F 46%"}, {"frequency_cm-1": 191, "symmetry": "Eu (⊥ c)", "relative_intensity": 48, "raman_active": false, "kinetic_energy": "F 84%", "motion": "bends ZnF₆ groups"}, {"frequency_cm-1": 219, "symmetry": "Eg", "relative_intensity": null, "raman_active": true, "kinetic_energy": "F 98%", "motion": "bends ZnF₆ groups"}, {"frequency_cm-1": 228, "symmetry": "Ag", "relative_intensity": null, "raman_active": true, "kinetic_energy": "F 94%", "motion": "bends ZnF₆ groups"}, {"frequency_cm-1": 229, "symmetry": "Au (∥ c)", "relative_intensity": 44, "raman_active": false, "kinetic_energy": "Zn 65%, F 32%", "motion": "bends ZnF₆ groups"}, {"frequency_cm-1": 238, "symmetry": "Eg", "relative_intensity": null, "raman_active": true, "kinetic_energy": "F 99%", "motion": "stretches Zn–F antisymmetrically"}, {"frequency_cm-1": 281, "symmetry": "Eu (⊥ c)", "relative_intensity": 31, "raman_active": false, "kinetic_energy": "F 81%, Zn 17%", "motion": "stretches Zn–F antisymmetrically"}, {"frequency_cm-1": 357, "symmetry": "Au (∥ c)", "relative_intensity": 3, "raman_active": false, "kinetic_energy": "F 82%, Zn 18%", "motion": "stretches Zn–F antisymmetrically"}, {"frequency_cm-1": 420, "symmetry": "Ag", "relative_intensity": null, "raman_active": true, "kinetic_energy": "F 100%", "motion": "stretches Zn–F symmetrically"}]}, "ground_state": {"method": "r²SCAN", "program": "dft", "energy_above_hull_meV_per_atom": 113, "magnetic_order": "none"}, "notes_on_the_results": {"notes": ["The mode at 26i cm⁻¹ would give the strongest line if its frequency were real.", "The Born charges, as means over directions and each element's atoms, are 2.66 for Zn, 2.18 for In, 3.68 for Sn and −1.78 for F. A line's dipole needn't follow from the mean Born charges, since their principal values run from −2.43 to −1.05 for F."]}, "run_times": {"this_property": ["r²SCAN DFPT Γ-point phonons, permittivity and Born charges with their ground state (10 atoms, 80 k-points, further k-points of its own for the field's response): 31 s on 16 vCPUs (Intel Xeon).", "r²SCAN DFPT Γ-point phonons with their ground state (10 atoms, 400 k-points): 82 s on 16 vCPUs (Intel Xeon).", "Together these used 30 vCPU-minutes."]}}